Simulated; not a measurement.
{"formula": "CoNiP", "space_group": "P-62m", "property": "Bader charges", "method": {"name": "r²SCAN, with Bader's analysis of the density", "program": "our DFT code", "known_error": "In our tests on over 100 crystals, our DFT code's and VASP's mean charges of an element differed by 0.01 e in the median, and by about 0.3 e at most, in perchlorates, where our DFT code's match a calculation with all the electrons."}, "notes": ["Sites are numbered by element in the order of the structure's list, and are given only where an element's atoms differ by 0.05 e or more.", "A Bader charge is not an oxidation state: in a salt it's usually smaller, and in an alloy it also counts how the atoms share the space.", "Our own script averages the atoms' charges, and gives any maximum of the density on a bond between two like atoms of a non-metal or metalloid to those atoms.", "Electrons between the atoms, as in an electride, count as an atom's unless the density has a maximum there."], "structure": {"cell": {"a": 5.747, "c": 3.315}, "sites": [["Co", "3f", 0.2619, 0, 0], ["Ni", "3g", 0.6051, 0, 0.5], ["P", "1b", 0, 0, 0.5], ["P", "2c", "1/3", "2/3", 0]], "relaxed_in": "r²SCAN", "starting_structure": "a calculated one from the Materials Project"}, "values": {"mean_charges_e": {"Co": 0.14, "Ni": 0.28, "P": -0.42}, "charges_of_unlike_sites_e": {"P1": -0.49, "P2": -0.39}, "mean_basin_volumes_Å3": {"Co": 9.5, "Ni": 9.7, "P": 12.4}}, "ground_state": {"method": "r²SCAN", "program": "our DFT code", "energy_above_hull_meV_per_atom": 0, "magnetic_order": "none"}, "run_times": {"this_property": ["Our DFT code, r²SCAN single point with Bader charges (9 atoms, 1,215 k-points): 1.8 min on 4 vCPUs (Intel Xeon)."]}}